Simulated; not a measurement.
{"pair": "Ti–Tl", "atomic_numbers": [22, 81], "series": ["Short-range repulsion between Ti and another atom", "Short-range repulsion between Tl and another atom"], "about": "The energy of two neutral atoms as they're pushed together, over that of the separate atoms in the same method. It sets how an ion scatters and slows in plasma etching, sputtering and implantation. Each value is that of the lowest electronic state found with the nuclei at rest. A real collision can be too fast to stay in that state, and can eject electrons, and in a solid the neighbours change the last few eV.", "method": "All-electron calculations in PySCF, spin-unrestricted, with scalar relativity (spin-free X2C), Gaussian nuclei, density fitting and no spin–orbit coupling. The basis is Dyall's uncontracted all-electron triple-zeta one, to which we added even-tempered diffuse functions, and d and f functions in its gaps. It has no counterpoise correction. Of the functionals, r²SCAN is the main one, and only ωB97M-V has a term for dispersion.", "search": "At each distance r²SCAN searched the spins and the numbers of filled σ, π, δ and φ orbitals, in the like double-zeta basis, with real orbitals and the symmetry C2v. It moved one electron at a time, tried the neighbouring distances' configurations and orbitals, and tried opposite spins on the two atoms. The other methods ranked up to twelve of its configurations within 2 eV of its lowest, in that basis. Its own lowest few and each of theirs were then run in the triple-zeta basis, where each method gives its lowest. They all start from r²SCAN's orbitals, so they can miss a state that it puts higher or lacks, as where Hartree–Fock would part the two spins further, or slide into another of the same symmetry. No solution's stability was tested, so one may be a saddle point, and too high. For each free atom, up to eight within 2 eV were run in every method. A d-block atom was also run from every high-spin filling of its s and d orbitals, and of their hybrids. Under about 100 eV, Hartree–Fock then made a like search of its own for the pair, and gives the lower of its two results. MP2 and CCSD(T) weren't run on that search's states.", "correlated_methods": "CCSD(T) is unrestricted MP2 in the triple-zeta basis, plus the difference between CCSD(T) and MP2 in the double-zeta one, without its highest empty orbitals. For the pair it's the lowest over the configurations that are lowest in r²SCAN, ωB97M-V or MP2. A run with an amplitude over 0.6 has broken down, and isn't counted, for the pair or for an atom. CCSD(T) also needs the same Hartree–Fock determinant in both bases. So under 100 eV it isn't given where a jump in the difference between their MP2 correlation energies suggests otherwise, as at about 0.2% of points. MP2 and CCSD(T) correlate the outer 23 of the 103 electrons, and are given only at distances where a gap still lies between those and the rest. In MP2 tests of four heavy pairs that freeze shallow shells, that raised the repulsion by up to 4% at 20 to 110 eV, and by up to 16% at a few eV.", "formulas": "ZBL, Kr–C and Molière aren't calculations of this pair. They're the general screened Coulomb formulas that simulators of sputtering and implantation use, with the last two on Firsov's screening length, as in SDTrimSP's manual (Mutzke et al., report IPP 2019-02).", "numerical_checks": "A sample of 89 pairs was searched again, about twice as widely. Atoms with open d shells are the hardest to search, and there is one such atom in 39 of those pairs, and two in 14. Of the sample's 1845 distances, the second search was over 0.05 eV lower at 5 (at worst by 0.08 eV, for Mg–La at 2.2 Å, or 4% of its energy of 2.11 eV), and the first at 4 (at worst by 0.12 eV, for Br–Zr at 2 Å, or 7.1% of its energy of -1.67 eV). At 24 test geometries of 12 pairs, a much finer grid, exact integrals on the same density, and dropping fewer nearly dependent functions each moved r²SCAN's repulsion by at most 0.004 eV, and at most 0.7%.", "lab_check": "This sort of pair hasn't been checked against measurements, which we have only for pairs of noble gases. Pairs of noble gases missed our check against 26 curves of 14 pairs, which were fitted to the scattering of fast beams between 1954 and 1974, and mostly come from one review (Leonas, Sov. Phys. Usp. 15, 266 (1973)). At the middles of those curves, from 0.4 to 78 eV, r²SCAN's closest approach is off by a mean 5.4% (the mark was 5%, the signed mean is +3.7% and the worst 13%), CCSD(T)'s by 5.4% and the ZBL formula's by 9.7%. In its changes between pairs, of a mean 0.61 Å, r²SCAN is off by 21% (the mark was a third), with the right sign in 219 of the 222 over 0.1 Å.", "doubts": ["CCSD(T) puts the free Ti atom's configuration that is lowest in r²SCAN 1.0 eV over another. So the two methods' curves end in unlike atoms, and r²SCAN's last few eV are less sure, as are the formulas' errors against them.", "All the methods lack spin–orbit coupling, which is strong in Tl. In rough tests of six pairs with W, Pt, Pb or Bi (smeared r²SCAN without spin, in the double-zeta basis), it raised the repulsion by 8 to 48% at 2 to 5 eV, and moved it by up to 5% near 35 eV, and by at most 0.6% over 200 eV. So the last few eV are probably too low, and the free atom's spin needn't be the real one's."], "free_atoms_in_r²SCAN": {"Ti": {"spin": 4, "highest_filled_level_eV": -2.77, "spin_in_other_methods": {"PBE0": 2, "ωB97M-V": 2, "Hartree–Fock": 2, "MP2": 2, "CCSD(T)": 2}}, "Tl": {"spin": 1, "highest_filled_level_eV": -2.89}}, "energies_eV": [{"distance_Å": 0.3, "r²SCAN": 9987.7, "LDA": 9964.8, "PBE0": 9982.5, "ωB97M-V": 9987.6, "Hartree–Fock": 10000.2, "ZBL": 10710.0, "Kr–C": 9851.4, "Molière": 10550.5}, {"distance_Å": 0.35, "r²SCAN": 6688.6, "LDA": 6668.7, "PBE0": 6684.4, "ωB97M-V": 6688.6, "Hartree–Fock": 6700.9, "ZBL": 7162.4, "Kr–C": 6554.5, "Molière": 7354.5}, {"distance_Å": 0.4, "r²SCAN": 4584.7, "LDA": 4568.9, "PBE0": 4581.6, "ωB97M-V": 4585.0, "Hartree–Fock": 4593.8, "ZBL": 4958.4, "Kr–C": 4504.8, "Molière": 5284.3}, {"distance_Å": 0.45, "r²SCAN": 3237.0, "LDA": 3223.9, "PBE0": 3234.7, "ωB97M-V": 3237.7, "Hartree–Fock": 3244.6, "ZBL": 3528.7, "Kr–C": 3178.3, "Molière": 3879.4}, {"distance_Å": 0.5, "r²SCAN": 2354.8, "LDA": 2343.4, "PBE0": 2353.1, "ωB97M-V": 2355.9, "Hartree–Fock": 2362.4, "ZBL": 2568.3, "Kr–C": 2291.7, "Molière": 2893.3}, {"distance_Å": 0.6, "r²SCAN": 1317.6, "LDA": 1308.0, "PBE0": 1316.3, "ωB97M-V": 1318.6, "Hartree–Fock": 1325.8, "ZBL": 1433.7, "Kr–C": 1255.1, "Molière": 1664.2}, {"distance_Å": 0.7, "r²SCAN": 755.6, "LDA": 748.6, "PBE0": 754.7, "ωB97M-V": 756.7, "Hartree–Fock": 762.0, "ZBL": 843.5, "Kr–C": 724.8, "Molière": 987.4}, {"distance_Å": 0.8, "r²SCAN": 450.8, "LDA": 445.4, "PBE0": 450.3, "ωB97M-V": 451.8, "Hartree–Fock": 456.4, "ZBL": 516.0, "Kr–C": 435.0, "Molière": 598.6}, {"distance_Å": 0.9, "r²SCAN": 280.7, "LDA": 276.1, "PBE0": 280.2, "ωB97M-V": 281.5, "Hartree–Fock": 286.0, "ZBL": 325.5, "Kr–C": 268.6, "Molière": 368.8}, {"distance_Å": 1.0, "r²SCAN": 180.8, "LDA": 176.9, "PBE0": 180.5, "ωB97M-V": 181.6, "Hartree–Fock": 186.0, "ZBL": 210.7, "Kr–C": 169.3, "Molière": 230.1}, {"distance_Å": 1.1, "r²SCAN": 119.3, "LDA": 115.8, "PBE0": 119.1, "ωB97M-V": 120.1, "Hartree–Fock": 124.0, "MP2": 119.7, "CCSD(T)": 121.1, "ZBL": 139.4, "Kr–C": 108.4, "Molière": 145.0}, {"distance_Å": 1.2, "r²SCAN": 79.86, "LDA": 76.92, "PBE0": 79.85, "ωB97M-V": 80.8, "Hartree–Fock": 84.32, "MP2": 80.21, "CCSD(T)": 81.52, "ZBL": 94.07, "Kr–C": 70.29, "Molière": 92.12}, {"distance_Å": 1.3, "r²SCAN": 53.86, "LDA": 51.19, "PBE0": 53.95, "ωB97M-V": 54.86, "Hartree–Fock": 58.2, "MP2": 54.24, "CCSD(T)": 55.4, "ZBL": 64.63, "Kr–C": 46.0, "Molière": 58.94}, {"distance_Å": 1.4, "r²SCAN": 36.49, "LDA": 34.09, "PBE0": 36.67, "ωB97M-V": 37.5, "Hartree–Fock": 40.68, "MP2": 36.95, "CCSD(T)": 37.95, "ZBL": 45.14, "Kr–C": 30.32, "Molière": 37.94}, {"distance_Å": 1.5, "r²SCAN": 24.77, "LDA": 22.62, "PBE0": 25.0, "ωB97M-V": 25.77, "Hartree–Fock": 28.74, "MP2": 25.27, "CCSD(T)": 26.13, "ZBL": 32.0, "Kr–C": 20.12, "Molière": 24.55}, {"distance_Å": 1.6, "r²SCAN": 16.81, "LDA": 14.87, "PBE0": 17.06, "ωB97M-V": 17.78, "Hartree–Fock": 20.45, "MP2": 17.33, "CCSD(T)": 18.06, "ZBL": 23.0, "Kr–C": 13.41, "Molière": 15.95}, {"distance_Å": 1.8, "r²SCAN": 7.279, "LDA": 5.715, "PBE0": 7.633, "ωB97M-V": 8.217, "Hartree–Fock": 10.02, "MP2": 8.088, "CCSD(T)": 8.393, "ZBL": 12.31, "Kr–C": 6.037, "Molière": 6.813}, {"distance_Å": 2.0, "r²SCAN": 2.434, "LDA": 1.327, "PBE0": 2.724, "ωB97M-V": 3.414, "Hartree–Fock": 4.761, "MP2": 3.301, "CCSD(T)": 3.546, "ZBL": 6.849, "Kr–C": 2.753, "Molière": 2.947}, {"distance_Å": 2.2, "r²SCAN": 0.107, "LDA": -0.847, "PBE0": 0.399, "ωB97M-V": 1.109, "Hartree–Fock": 2.163, "MP2": 0.447, "CCSD(T)": 1.203, "ZBL": 3.93, "Kr–C": 1.269, "Molière": 1.287}, {"distance_Å": 2.4, "r²SCAN": -0.899, "LDA": -1.756, "PBE0": -0.601, "ωB97M-V": 0.027, "Hartree–Fock": 0.942, "MP2": -0.144, "CCSD(T)": -0.073, "ZBL": 2.308, "Kr–C": 0.59, "Molière": 0.567}], "closest_approach": {"about": "The turning point of a head-on collision with that energy in the centre-of-mass frame, by interpolating each method's energies.", "values": [{"energy_eV": 1, "distance_Å": {"r²SCAN": 2.103, "LDA": 2.022, "PBE0": 2.131, "ωB97M-V": 2.212, "Hartree–Fock": 2.386, "MP2": 2.133, "CCSD(T)": 2.22, "ZBL": 2.728, "Kr–C": 2.262, "Molière": 2.261}, "formulas'_errors_in_%_of_r²SCAN's_distance": {"ZBL": 29.7, "Kr–C": 7.5, "Molière": 7.5}, "of_the_methods_but_Hartree–Fock": {"spread_in_%_of_r²SCAN's_distance": 9.4, "against_ZBL": "all stop the atoms closer together"}}, {"energy_eV": 3, "distance_Å": {"r²SCAN": 1.968, "LDA": 1.906, "PBE0": 1.984, "ωB97M-V": 2.027, "Hartree–Fock": 2.118, "MP2": 2.015, "CCSD(T)": 2.037, "ZBL": 2.301, "Kr–C": 1.978, "Molière": 1.996}, "formulas'_errors_in_%_of_r²SCAN's_distance": {"ZBL": 16.9, "Kr–C": 0.5, "Molière": 1.4}, "of_the_methods_but_Hartree–Fock": {"spread_in_%_of_r²SCAN's_distance": 6.6, "against_ZBL": "all stop the atoms closer together"}}, {"energy_eV": 10, "distance_Å": {"r²SCAN": 1.728, "LDA": 1.688, "PBE0": 1.736, "ωB97M-V": 1.751, "Hartree–Fock": 1.801, "MP2": 1.746, "CCSD(T)": 1.756, "ZBL": 1.869, "Kr–C": 1.673, "Molière": 1.709}, "formulas'_errors_in_%_of_r²SCAN's_distance": {"ZBL": 8.2, "Kr–C": -3.2, "Molière": -1.1}, "of_the_methods_but_Hartree–Fock": {"spread_in_%_of_r²SCAN's_distance": 3.9, "against_ZBL": "all stop the atoms closer together"}}, {"energy_eV": 30, "distance_Å": {"r²SCAN": 1.451, "LDA": 1.431, "PBE0": 1.452, "ωB97M-V": 1.459, "Hartree–Fock": 1.488, "MP2": 1.455, "CCSD(T)": 1.463, "ZBL": 1.519, "Kr–C": 1.403, "Molière": 1.454}, "formulas'_errors_in_%_of_r²SCAN's_distance": {"ZBL": 4.7, "Kr–C": -3.3, "Molière": 0.2}, "of_the_methods_but_Hartree–Fock": {"spread_in_%_of_r²SCAN's_distance": 2.2, "against_ZBL": "all stop the atoms closer together"}}, {"energy_eV": 100, "distance_Å": {"r²SCAN": 1.144, "LDA": 1.136, "PBE0": 1.143, "ωB97M-V": 1.146, "Hartree–Fock": 1.155, "MP2": 1.145, "CCSD(T)": 1.148, "ZBL": 1.184, "Kr–C": 1.119, "Molière": 1.182}, "formulas'_errors_in_%_of_r²SCAN's_distance": {"ZBL": 3.5, "Kr–C": -2.2, "Molière": 3.3}, "of_the_methods_but_Hartree–Fock": {"spread_in_%_of_r²SCAN's_distance": 1.1, "against_ZBL": "all stop the atoms closer together"}}, {"energy_eV": 300, "distance_Å": {"r²SCAN": 0.885, "LDA": 0.882, "PBE0": 0.885, "ωB97M-V": 0.886, "Hartree–Fock": 0.889, "ZBL": 0.918, "Kr–C": 0.877, "Molière": 0.943}, "formulas'_errors_in_%_of_r²SCAN's_distance": {"ZBL": 3.7, "Kr–C": -1.0, "Molière": 6.5}, "of_the_methods_but_Hartree–Fock": {"spread_in_%_of_r²SCAN's_distance": 0.5, "against_ZBL": "all stop the atoms closer together"}}, {"energy_eV": 1000, "distance_Å": {"r²SCAN": 0.649, "LDA": 0.647, "PBE0": 0.649, "ωB97M-V": 0.649, "Hartree–Fock": 0.65, "ZBL": 0.667, "Kr–C": 0.64, "Molière": 0.698}, "formulas'_errors_in_%_of_r²SCAN's_distance": {"ZBL": 2.8, "Kr–C": -1.3, "Molière": 7.5}, "of_the_methods_but_Hartree–Fock": {"spread_in_%_of_r²SCAN's_distance": 0.3, "against_ZBL": "all stop the atoms closer together"}}, {"energy_eV": 3000, "distance_Å": {"r²SCAN": 0.4616, "LDA": 0.461, "PBE0": 0.4615, "ωB97M-V": 0.4616, "Hartree–Fock": 0.462, "ZBL": 0.4751, "Kr–C": 0.4586, "Molière": 0.4937}, "formulas'_errors_in_%_of_r²SCAN's_distance": {"ZBL": 2.9, "Kr–C": -0.6, "Molière": 7.0}, "of_the_methods_but_Hartree–Fock": {"spread_in_%_of_r²SCAN's_distance": 0.1, "against_ZBL": "all stop the atoms closer together"}}]}, "momentum_transfer_cross_section": {"about": "The classical scattering integral of 1 − cos θ over the impact area, at that energy in the centre-of-mass frame, by our own quadrature. A calculated curve counts only where it's positive, so the pair's attraction is left out. The nuclear stopping is the energy that the moving atom loses to one at rest, integrated over the impact area, and so is that area times half its loss in a head-on collision. It's for the elements' mean masses, and leaves out electronic stopping.", "values": [{"energy_eV": 100, "area_Å²": {"r²SCAN": 4.8, "LDA": 4.72, "PBE0": 4.8, "ωB97M-V": 4.82, "MP2": 4.81, "CCSD(T)": 4.84, "ZBL": 5.11, "Kr–C": 4.51, "Molière": 4.97}, "formulas'_errors_in_%_of_r²SCAN's_area": {"ZBL": 6.5, "Kr–C": -6.0, "Molière": 3.5}, "nuclear_stopping": {"Ti on Tl": {"energy_in_the_laboratory_eV": 123, "eV_Å²": {"r²SCAN": 182.0, "ZBL": 194.0}}, "Tl on Ti": {"energy_in_the_laboratory_eV": 527, "eV_Å²": {"r²SCAN": 778.0, "ZBL": 828.0}}}}, {"energy_eV": 300, "area_Å²": {"r²SCAN": 2.94, "LDA": 2.92, "PBE0": 2.94, "ωB97M-V": 2.95, "ZBL": 3.14, "Kr–C": 2.85, "Molière": 3.26}, "formulas'_errors_in_%_of_r²SCAN's_area": {"ZBL": 6.8, "Kr–C": -3.1, "Molière": 10.7}, "nuclear_stopping": {"Ti on Tl": {"energy_in_the_laboratory_eV": 370, "eV_Å²": {"r²SCAN": 335.0, "ZBL": 358.0}}, "Tl on Ti": {"energy_in_the_laboratory_eV": 1581, "eV_Å²": {"r²SCAN": 1430.0, "ZBL": 1530.0}}}}, {"energy_eV": 1000, "area_Å²": {"r²SCAN": 1.61, "LDA": 1.61, "PBE0": 1.61, "ωB97M-V": 1.61, "ZBL": 1.72, "Kr–C": 1.58, "Molière": 1.87}, "formulas'_errors_in_%_of_r²SCAN's_area": {"ZBL": 6.5, "Kr–C": -2.0, "Molière": 15.7}, "nuclear_stopping": {"Ti on Tl": {"energy_in_the_laboratory_eV": 1234, "eV_Å²": {"r²SCAN": 612.0, "ZBL": 652.0}}, "Tl on Ti": {"energy_in_the_laboratory_eV": 5270, "eV_Å²": {"r²SCAN": 2610.0, "ZBL": 2780.0}}}}, {"energy_eV": 3000, "area_Å²": {"r²SCAN": 0.861, "LDA": 0.858, "PBE0": 0.861, "ωB97M-V": 0.861, "ZBL": 0.909, "Kr–C": 0.843, "Molière": 0.995}, "formulas'_errors_in_%_of_r²SCAN's_area": {"ZBL": 5.5, "Kr–C": -2.1, "Molière": 15.6}, "nuclear_stopping": {"Ti on Tl": {"energy_in_the_laboratory_eV": 3703, "eV_Å²": {"r²SCAN": 980.0, "ZBL": 1030.0}}, "Tl on Ti": {"energy_in_the_laboratory_eV": 15809, "eV_Å²": {"r²SCAN": 4190.0, "ZBL": 4420.0}}}}]}, "electronic_states": {"about": "In r²SCAN. The screening is the energy as a share of the bare nuclei's repulsion. The spin is the excess of electrons with one spin over those with the other, or 2S. Where S² is well over S(S + 1), the determinant mixes several spin states, and its spin needn't be the true ground state's. Other methods' spins are given where their lowest configuration's differs. A dipole is positive if the second atom's end is. The next configuration's energy is over the lowest's, and is given only where one that was run lies within 1 eV. It has to differ in its numbers of σ, π, δ or φ electrons, or of doubly filled orbitals.", "values": [{"distance_Å": 0.3, "screening": 0.117, "electrons": "36 σ, 43 π, 20 δ, 4 φ", "spin": 1, "S²": 0.75, "highest_filled_level_eV": -5.39, "dipole_D": 1.97, "next_configuration_eV": 0.62, "starts_tried": 5}, {"distance_Å": 0.35, "screening": 0.0912, "electrons": "36 σ, 43 π, 20 δ, 4 φ", "spin": 1, "S²": 0.76, "highest_filled_level_eV": -4.83, "dipole_D": 2.31, "next_configuration_eV": 0.85, "starts_tried": 6}, {"distance_Å": 0.4, "screening": 0.0715, "electrons": "36 σ, 43 π, 20 δ, 4 φ", "spin": 1, "S²": 0.76, "highest_filled_level_eV": -2.84, "dipole_D": -0.6, "spin_in_other_methods": {"Hartree–Fock": 3}, "next_configuration_eV": 0.11, "starts_tried": 12}, {"distance_Å": 0.45, "screening": 0.0568, "electrons": "37 σ, 42 π, 20 δ, 4 φ", "spin": 3, "S²": 3.76, "highest_filled_level_eV": -3.41, "dipole_D": 2.65, "next_configuration_eV": 0.27, "starts_tried": 15}, {"distance_Å": 0.5, "screening": 0.0459, "electrons": "37 σ, 42 π, 20 δ, 4 φ", "spin": 3, "S²": 3.76, "highest_filled_level_eV": -3.34, "dipole_D": 1.71, "spin_in_other_methods": {"ωB97M-V": 1}, "next_configuration_eV": 0.16, "starts_tried": 16}, {"distance_Å": 0.6, "screening": 0.0308, "electrons": "38 σ, 41 π, 20 δ, 4 φ", "spin": 1, "S²": 0.78, "highest_filled_level_eV": -3.58, "dipole_D": -4.54, "spin_in_other_methods": {"Hartree–Fock": 3}, "next_configuration_eV": 0.56, "starts_tried": 19}, {"distance_Å": 0.7, "screening": 0.0206, "electrons": "38 σ, 42 π, 19 δ, 4 φ", "spin": 3, "S²": 3.77, "highest_filled_level_eV": -3.42, "dipole_D": -2.98, "starts_tried": 26}, {"distance_Å": 0.8, "screening": 0.0141, "electrons": "38 σ, 42 π, 19 δ, 4 φ", "spin": 3, "S²": 3.77, "highest_filled_level_eV": -2.26, "dipole_D": -2.37, "next_configuration_eV": 0.2, "starts_tried": 23}, {"distance_Å": 0.9, "screening": 0.00984, "electrons": "38 σ, 43 π, 18 δ, 4 φ", "spin": 3, "S²": 3.76, "highest_filled_level_eV": -3.6, "dipole_D": -3.06, "next_configuration_eV": 0.5, "starts_tried": 21}, {"distance_Å": 1.0, "screening": 0.00705, "electrons": "38 σ, 43 π, 18 δ, 4 φ", "spin": 3, "S²": 3.77, "highest_filled_level_eV": -3.64, "dipole_D": -3.74, "spin_in_other_methods": {"Hartree–Fock": 5}, "next_configuration_eV": 0.54, "starts_tried": 21}, {"distance_Å": 1.1, "screening": 0.00512, "electrons": "38 σ, 43 π, 18 δ, 4 φ", "spin": 3, "S²": 3.77, "highest_filled_level_eV": -3.57, "dipole_D": -4.64, "spin_in_other_methods": {"Hartree–Fock": 5}, "next_configuration_eV": 0.14, "starts_tried": 20}, {"distance_Å": 1.2, "screening": 0.00373, "electrons": "39 σ, 42 π, 18 δ, 4 φ", "spin": 5, "S²": 8.76, "highest_filled_level_eV": -3.95, "dipole_D": -0.05, "spin_in_other_methods": {"ωB97M-V": 3}, "next_configuration_eV": 0.29, "starts_tried": 19}, {"distance_Å": 1.3, "screening": 0.00273, "electrons": "39 σ, 42 π, 18 δ, 4 φ", "spin": 5, "S²": 8.76, "highest_filled_level_eV": -4.1, "dipole_D": -0.93, "next_configuration_eV": 0.58, "starts_tried": 16}, {"distance_Å": 1.4, "screening": 0.00199, "electrons": "39 σ, 42 π, 18 δ, 4 φ", "spin": 5, "S²": 8.76, "highest_filled_level_eV": -4.14, "dipole_D": -1.46, "next_configuration_eV": 0.62, "starts_tried": 16}, {"distance_Å": 1.5, "screening": 0.00145, "electrons": "39 σ, 42 π, 18 δ, 4 φ", "spin": 5, "S²": 8.76, "highest_filled_level_eV": -3.7, "dipole_D": -1.6, "next_configuration_eV": 0.33, "starts_tried": 22}, {"distance_Å": 1.6, "screening": 0.00105, "electrons": "39 σ, 42 π, 18 δ, 4 φ", "spin": 5, "S²": 8.76, "highest_filled_level_eV": -3.29, "dipole_D": -1.48, "spin_in_other_methods": {"LDA": 3}, "next_configuration_eV": 0.02, "starts_tried": 21}, {"distance_Å": 1.8, "screening": 0.000511, "electrons": "39 σ, 43 π, 17 δ, 4 φ", "spin": 3, "S²": 3.98, "highest_filled_level_eV": -3.47, "dipole_D": -1.82, "spin_in_other_methods": {"PBE0": 5, "Hartree–Fock": 5, "MP2": 5}, "next_configuration_eV": 0.07, "starts_tried": 20}, {"distance_Å": 2.0, "screening": 0.00019, "electrons": "40 σ, 42 π, 17 δ, 4 φ", "spin": 5, "S²": 8.76, "highest_filled_level_eV": -3.66, "dipole_D": -1.71, "next_configuration_eV": 0.33, "starts_tried": 25}, {"distance_Å": 2.2, "screening": 9.19e-06, "electrons": "40 σ, 42 π, 17 δ, 4 φ", "spin": 5, "S²": 8.76, "highest_filled_level_eV": -3.71, "dipole_D": -2.17, "spin_in_other_methods": {"MP2": 1}, "next_configuration_eV": 0.53, "starts_tried": 21}, {"distance_Å": 2.4, "screening": -8.41e-05, "electrons": "40 σ, 42 π, 17 δ, 4 φ", "spin": 5, "S²": 8.76, "highest_filled_level_eV": -3.66, "dipole_D": -2.46, "spin_in_other_methods": {"ωB97M-V": 3, "MP2": 3, "CCSD(T)": 3}, "next_configuration_eV": 0.37, "starts_tried": 33}]}, "convergence_with_the_basis": [{"distance_Å": 0.45, "r²SCAN_eV": {"double_zeta": 3279.9, "triple_zeta": 3237.0, "quadruple_zeta": 3233.4}, "triple_over_quadruple_in_%": 0.1}, {"distance_Å": 0.9, "r²SCAN_eV": {"double_zeta": 288.5, "triple_zeta": 280.7, "quadruple_zeta": 279.3}, "triple_over_quadruple_in_%": 0.5}, {"distance_Å": 1.5, "r²SCAN_eV": {"double_zeta": 25.1, "triple_zeta": 24.77, "quadruple_zeta": 24.73}, "triple_over_quadruple_in_%": 0.2}, {"distance_Å": 2.0, "r²SCAN_eV": {"double_zeta": 2.402, "triple_zeta": 2.434, "quadruple_zeta": 2.429}, "triple_over_quadruple_in_%": 0.2}], "against_VASP": {"about": "How close VASP's PAW files can come. These are other runs than those above: r²SCAN without spin and with Fermi smearing of 0.3 eV, for the pair and its atoms, so that both codes treat spin and occupations alike. The values are free energies. VASP had its PBE-made files, a cubic box of 11 Å and the stated cutoff. Its error is against PySCF with all electrons, and includes those of its frozen cores, its overlapping spheres, its cutoff and its box, and that of PySCF's basis. The box's reached 3.5% in tests with Cs, at 3 eV. VASP's error is given as a percentage only where the all-electron repulsion is over 3 eV. A null is a run that didn't converge or finish, as VASP's may not where its spheres overlap far.", "values": [{"distance_Å": 1.0, "all_electrons_eV": 180.3, "VASP_eV": {"Ti and Tl at 400 eV": 8.112, "Ti_pv and Tl_d at 400 eV": 115.9, "Ti_sv_GW and Tl_sv_GW at 900 eV": 214.9}, "error_in_%": {"Ti and Tl at 400 eV": -95.5, "Ti_pv and Tl_d at 400 eV": -35.7, "Ti_sv_GW and Tl_sv_GW at 900 eV": 19.2}}, {"distance_Å": 1.1, "all_electrons_eV": 118.9, "VASP_eV": {"Ti and Tl at 400 eV": 5.999, "Ti_pv and Tl_d at 400 eV": 79.59, "Ti_sv_GW and Tl_sv_GW at 900 eV": 135.2}, "error_in_%": {"Ti and Tl at 400 eV": -95.0, "Ti_pv and Tl_d at 400 eV": -33.0, "Ti_sv_GW and Tl_sv_GW at 900 eV": 13.7}}, {"distance_Å": 1.2, "all_electrons_eV": 79.7, "VASP_eV": {"Ti and Tl at 400 eV": 5.313, "Ti_pv and Tl_d at 400 eV": 56.75, "Ti_sv_GW and Tl_sv_GW at 900 eV": 86.76}, "error_in_%": {"Ti and Tl at 400 eV": -93.3, "Ti_pv and Tl_d at 400 eV": -28.8, "Ti_sv_GW and Tl_sv_GW at 900 eV": 8.9}}, {"distance_Å": 1.3, "all_electrons_eV": 53.94, "VASP_eV": {"Ti and Tl at 400 eV": 5.062, "Ti_pv and Tl_d at 400 eV": 41.4, "Ti_sv_GW and Tl_sv_GW at 900 eV": 56.83}, "error_in_%": {"Ti and Tl at 400 eV": -90.6, "Ti_pv and Tl_d at 400 eV": -23.3, "Ti_sv_GW and Tl_sv_GW at 900 eV": 5.4}}, {"distance_Å": 1.4, "all_electrons_eV": 36.55, "VASP_eV": {"Ti and Tl at 400 eV": 4.789, "Ti_pv and Tl_d at 400 eV": 30.53, "Ti_sv_GW and Tl_sv_GW at 900 eV": 37.6}, "error_in_%": {"Ti and Tl at 400 eV": -86.9, "Ti_pv and Tl_d at 400 eV": -16.5, "Ti_sv_GW and Tl_sv_GW at 900 eV": 2.9}}, {"distance_Å": 1.5, "all_electrons_eV": 24.61, "VASP_eV": {"Ti and Tl at 400 eV": 4.395, "Ti_pv and Tl_d at 400 eV": 22.36, "Ti_sv_GW and Tl_sv_GW at 900 eV": 24.93}, "error_in_%": {"Ti and Tl at 400 eV": -82.1, "Ti_pv and Tl_d at 400 eV": -9.2, "Ti_sv_GW and Tl_sv_GW at 900 eV": 1.3}}, {"distance_Å": 1.6, "all_electrons_eV": 16.36, "VASP_eV": {"Ti and Tl at 400 eV": 3.888, "Ti_pv and Tl_d at 400 eV": 15.86, "Ti_sv_GW and Tl_sv_GW at 900 eV": 16.47}, "error_in_%": {"Ti and Tl at 400 eV": -76.2, "Ti_pv and Tl_d at 400 eV": -3.1, "Ti_sv_GW and Tl_sv_GW at 900 eV": 0.7}}, {"distance_Å": 1.8, "all_electrons_eV": 6.751, "VASP_eV": {"Ti and Tl at 400 eV": 2.602, "Ti_pv and Tl_d at 400 eV": 6.954, "Ti_sv_GW and Tl_sv_GW at 900 eV": 6.804}, "error_in_%": {"Ti and Tl at 400 eV": -61.5, "Ti_pv and Tl_d at 400 eV": 3.0, "Ti_sv_GW and Tl_sv_GW at 900 eV": 0.8}}, {"distance_Å": 2.0, "all_electrons_eV": 2.234, "VASP_eV": {"Ti and Tl at 400 eV": 1.059, "Ti_pv and Tl_d at 400 eV": 2.377, "Ti_sv_GW and Tl_sv_GW at 900 eV": 2.265}}, {"distance_Å": 2.2, "all_electrons_eV": 0.136, "VASP_eV": {"Ti and Tl at 400 eV": -0.194, "Ti_pv and Tl_d at 400 eV": 0.22, "Ti_sv_GW and Tl_sv_GW at 900 eV": 0.161}}]}, "run_times": ["a free atom's levels in PySCF, in r²SCAN and then Hartree–Fock, to choose its frozen core, 2 runs (1 atoms): 5 to 9 s each on 16 vCPUs (AMD EPYC).", "all-electron runs of a free atom in PySCF: a search of its configurations in r²SCAN, and then LDA, PBE0, ωB97M-V, Hartree–Fock, MP2 and CCSD(T), 2 runs (1 atoms): 54 to 98 s each on 16 vCPUs (AMD EPYC).", "all-electron runs of the pair at each distance in PySCF: a search of its configurations in r²SCAN, and then LDA, PBE0, ωB97M-V, Hartree–Fock, MP2 and CCSD(T) (2 atoms): 10,670 s on 32 vCPUs (AMD EPYC).", "a search of the pair's configurations, in all-electron Hartree–Fock in PySCF (2 atoms): 9,092 s on 32 vCPUs (Intel Xeon).", "all-electron runs of a free atom in PySCF, from each high-spin filling of its s and d orbitals: r²SCAN, LDA, PBE0, ωB97M-V, Hartree–Fock, MP2 and CCSD(T) (1 atoms): 86 s on 16 vCPUs (AMD EPYC).", "all-electron r²SCAN single points without spin in PySCF, of the pair and its atoms (2 atoms): 439 s on 16 vCPUs (AMD EPYC)."]}